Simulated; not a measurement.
{"formula": "Tb5S7", "space_group": "C2/m", "property": "electric field gradients and quadrupole couplings", "method": {"name": "r²SCAN", "program": "our DFT code", "known_error": "In our tests on 74 crystals, 83 quadrupole couplings of various elements lay typically 10% from the measured ones, and within 25% four times in five, though small ones can be far off."}, "notes": ["The gradients are for atoms at rest. Vzz is the tensor's principal value of largest size. A coupling is the size of eQVzz/h, for the isotope's tabulated quadrupole moment Q (Stone, IAEA, INDC(NDS)-0833, 2021). A site's number counts its element's sites in the structure's order.", "In our tests on five metals of lanthanides with 4f in the core, each relaxed in both codes, our DFT code's and VASP's gradients at atoms other than the lanthanide and Pt differed by up to a quarter, and small ones and their asymmetries by more.", "Any hyperfine field from the 4f moments of Tb is left out.", "The remaining notes are on the crystal's structure and ground state.", "Tb is calculated as trivalent, with its 4f electrons held in the core, so their moment and levels are left out. Its PAW file is pslibrary's, regenerated with an added f projector that was set by agreement with VASP."], "caution": "Some of these results are doubtful; see the notes after them.", "structure": {"cell": {"a": 12.893, "b": 3.821, "c": 11.633, "beta": 104.68}, "sites": [["Tb", "2a", 0, 0, 0], ["Tb", "4i", 0.1118, 0, 0.4213], ["Tb", "4i", 0.3003, 0, 0.1882], ["S", "2d", 0, 0.5, 0.5], ["S", "4i", 0.0417, 0, 0.785], ["S", "4i", 0.2592, 0, 0.6475], ["S", "4i", 0.3409, 0, 0.9488]], "relaxed_in": "r²SCAN", "starting_structure": "a calculated one from the Materials Project"}, "values": {"sites": {"Tb1": {"Vzz_1e21_V_per_m2": null}, "Tb2": {"Vzz_1e21_V_per_m2": null}, "Tb3": {"Vzz_1e21_V_per_m2": null}, "S1": {"Vzz_1e21_V_per_m2": -0.77, "asymmetry": 0.96, "Vzz_axis": "at 74° to its shortest bond (to Tb)", "isotope": "33S", "quadrupole_coupling_size_MHz": 1.3, "highest_NQR_line_MHz": 0.74}, "S2": {"Vzz_1e21_V_per_m2": -1.97, "asymmetry": 0.86, "Vzz_axis": "along c (towards a neighbouring Tb)", "isotope": "33S", "quadrupole_coupling_size_MHz": 3.31, "highest_NQR_line_MHz": 1.85}, "S3": {"Vzz_1e21_V_per_m2": -2.4, "asymmetry": 0.08, "Vzz_axis": "at 64° to its shortest bond (to Tb)", "isotope": "33S", "quadrupole_coupling_size_MHz": 4.03, "highest_NQR_line_MHz": 2.02}, "S4": {"Vzz_1e21_V_per_m2": -1.39, "asymmetry": 0.02, "Vzz_axis": "towards a neighbouring Tb", "isotope": "33S", "quadrupole_coupling_size_MHz": 2.33, "highest_NQR_line_MHz": 1.17}}}, "ground_state": {"method": "r²SCAN", "program": "our DFT code", "energy_above_hull_meV_per_atom": 0, "magnetic_order_without_4f_moments": "none"}, "notes_on_the_results": {"notes": ["In 10²¹ V/m², Vzz comes out as −8.15 (asymmetry 0.01) at Tb1, +2.43 (asymmetry 0.64) at Tb2 and +10.4 (asymmetry 0.97) at Tb3. That isn't given as a value, since the 4f electrons are frozen as a round shell, which leaves out their own gradient.", "By Löwdin's projections, S2's p orbital along the axis of Vzz holds 1.62 electrons, and the two across it 1.59 each on average; S3's p orbital along the axis of Vzz holds 1.64 electrons, and the two across it 1.59 each on average; S4's p orbital along the axis of Vzz holds 1.63 electrons, and the two across it 1.57 each on average. These counts move charge from anions to cations, so they compare only between sites with like neighbours, and to about 0.03 electron. In our tests an imbalance of under 0.2 electron followed the gradient poorly.", "Where the asymmetry is near 1, Vzz's sign and axis say little."]}, "run_times": {"this_property": ["Our DFT code, r²SCAN single point with electric field gradients, 2 runs (12 atoms): 9 s (400 k-points) and 14 s (750 k-points) on 16 vCPUs (AMD EPYC).", "Our DFT code, r²SCAN single point (12 atoms, 400 k-points): 19 s on 16 vCPUs (AMD EPYC).", "Together these used 11 vCPU-minutes."]}}